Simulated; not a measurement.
{"title": "A matched pair for the selective deposition of HfO₂: HfCpCl₃, with SiMe₂(NMe₂)₂ as the inhibitor, on Cu(111) and on SiO₂", "precursor": "HfCpCl₃ [trichloro(cyclopentadienyl)hafnium]", "inhibitor": "SiMe₂(NMe₂)₂ [bis(dimethylamino)dimethylsilane]", "co-reactant": "H₂O [water]", "series": ["Selective deposition: each precursor, after SiMe₂(NMe₂)₂ [bis(dimethylamino)dimethylsilane], on two surfaces. The first is bare Cu(111), and the second is amorphous SiO₂ with 4.1 OH per nm²", "Selective deposition: HfCpCl₃ [trichloro(cyclopentadienyl)hafnium], after each inhibitor, on two surfaces. The first is bare Cu(111), and the second is amorphous SiO₂ with 4.1 OH per nm²"], "method": "Plane-wave PAW DFT, on periodic slabs. Learned potentials quenched any glass and proposed the poses and paths, and r²SCAN+rVV10 refined the lowest, so it gives the structures, bond lengths and charges. The other functionals' energies are single points on those structures, with hybrids only where the slab has a gap. A lower pose or path may exist, and only a few sorts of first reaction were searched. On a layer those were up to three sorts at what is left of the surface, and one attack on the inhibitor.", "known_errors": "Such calculations failed our test of whether they predict a measured selectivity. A kinetic rule, which we fixed beforehand, turned their energies into a call of growth on one surface, on the other, or with no selectivity. It was right for 22 of 50 published cases (44%), where always saying “no selectivity” is right for 25. Of the 25 selective cases it got 6 and had 3 backwards, and it called 9 of the other 25 selective. Where all the functionals agreed it was right for 19 of 38. On 24 further cases it got 11, as does that same guess. This tests the slabs, the energies and that rule together, and says nothing of any one energy's accuracy. The simpler comparisons of rates that are given here weren't tested themselves, and neither they nor the methods' agreement should be read as a forecast of whether or where a film grows. Each surface is one small, ideal patch, which is taken to stay as it is. A rate is that of the most reactive site that was found, however scarce, so a face with few such sites can seem as reactive as one with many. Steps, grain boundaries, dirt, later reactions, the precursor's decomposition in the gas and the growth of nuclei are left out, so a ratio of first steps' rates isn't a film's selectivity. This method's transition states missed our check against measurements: r²SCAN+rVV10 put 18 of 19, mostly of small molecules on silicon and metals, lower against the gas than experiments do, and was off by 0.38 eV on average (76% of their mean size, or 3.7 decades in a rate at 250 °C), and rev-vdW-DF2 by 0.30 eV (59%). A second check judged r²SCAN+rVV10's mean errors by pass marks that we fixed beforehand. Its measurements are mostly of small molecules, and its desorptions mostly of weakly bound ones, near 200 K. The 55 free-energy barriers to desorption from metals were 22% off, mostly too high, which passes, but is no better than guessing one value for all (rev-vdW-DF2 was 30% off, mostly too low, and misses). Without Au and Ag r²SCAN+rVV10's error is 32%, which would miss. The 31 on bare oxides and graphite were 18% off, which passes (rev-vdW-DF2 was 29% off, and misses). The 20 prefactors of desorption were 1.5 decades off, mostly too high, which only just passes, but is no better than guessing one value for all. The 16 free-energy barriers to a first reaction on metals were 26% off, mostly too low, which misses (rev-vdW-DF2 was 26% off, mostly too low, and misses). The 14 free-energy barriers to a layer's decomposition on metals were 51% off, mostly too high, which misses, and is no better than guessing one value for all (rev-vdW-DF2 was 50% off, and misses). The worst was four times too high, in a perfect layer that left its fragments no free site, and 3 more layers gave no value. The 10 chances that a precursor reacts at a collision were 4.2 decades off, too high in 8, which misses, and is no better than guessing one value for all (rev-vdW-DF2 was 4.0 decades off, too high in 8, and misses). About half of those references are our estimates from the dose that saturates a face, whereas the calculation is for its best site. The 12 chances that H₂ or CH₄ reacts at a collision with a metal were 1.6 decades off, too high in 12, which passes (rev-vdW-DF2 was 1.0 decades off, too high in 10, and passes). The 43 full layers' densities were 27% off, which misses. On metals the outcome was right for 42 of 43 molecules that react on heating, and 18 of 27 that leave whole, which misses. Another 5 of its slowest cases hadn't ended. No rate was checked for a precursor of Mo, Ru or Hf, on a native oxide, or for any precursor on a layer. The SiO₂ slab isn't in its lowest form. The values here count from the slab as it was prepared, unless they say otherwise.", "definitions": "Energies are electronic ones, in eV, with no zero-point term. A binding energy, a top and a reaction energy count from the surface and the molecule apart, and are negative where they lie lower. A reaction's top is its highest saddle, or what stands in for one, and its products may lie higher still. Its barrier is that top above the whole molecule's bound state, as it's given. No barrier was searched between that state and the gas or a path's start, so the desorption barrier is taken as the binding's size. A reaction's values are those of the site where its path was followed, and its product may lie lower at another. A table of the fastest reaction's rates takes each method's own fastest at each temperature. But on a layer each reaction's way in from the gas was followed too, and gives the top where it's the harder step. A layer's loss counts from the intact layer, with any co-reactant apart. It's that of one of the better-held molecules, so a weaker one may go sooner, and the last ones later. A method that has no value for it is given r²SCAN+rVV10's in the fates. Those and the uptakes are a freshly dosed layer's, before any co-reactant. A star marks what is bound to the surface, and ·H a molecule or ligand that has taken up a hydrogen.", "rates": {"about": "Rates are by transition-state theory, from each named method's energies on r²SCAN+rVV10's structures, with a value for each temperature. The spread is the range of the methods' logarithms. rev-vdW-DF2 and optB88-vdW are close kin, so their agreement shows little. Gases are ideal, with their translation, rigid rotation, symmetry number and spin. Calculated vibrations are r²SCAN+rVV10's harmonic ones, of the whole molecule and of the surface's light atoms that it engages. A small imaginary one counts as real, and any under 50 cm⁻¹ is raised to that. Estimated vibrations come from a rule of ours, which turns a gas's rigid motions into soft vibrations and is fitted to calculated ones, so their prefactors are only typical ones. On 919 calculated states, most of them outside that fit, it misses the free energy's thermal part by 12% on average (about 13-fold in a rate at 280 °C), and by far more with bulky ligands, so it's shifted to match a like calculated state where there is one. For a bulky precursor that is bonded or reacting on an insulator's layer, that shift instead comes from fits of ours to how tightly its structure is held, made on about 4,000 calculated states. With each face left out in turn, they miss those states' thermal part by 5% on average (about threefold in a rate at 250 °C). They're less sure in the most crowded states, and at a top that is no saddle. Every site is taken to cover 0.2 nm², to match the calculated one, to ignore its neighbours and to trap each molecule that strikes it while it's empty. Desorption follows from that by detailed balance. “At once” marks a constant over kT/h, about 10¹³ s⁻¹, where this theory fails and no spread is given. A reaction's rate is how fast an unreacted site is converted for good, if that were its only reaction. A product can fall back until its by-product leaves, or until a further step uses it up, which is assumed to take a second. Only the time that a site spends unreacted is counted, so a rate can exceed that step's. A layer's group that leaves as a molecule counts as lost only once it's in the gas. An H atom that splits off an arriving molecule on a metal is assumed not to return. The rate includes the wait for a molecule, so it can't exceed the collisions, and methods that all reach that limit may still differ on the barrier. Tunnelling, other conformers and a weakly bound molecule's free gliding are left out, so the spread isn't the whole error. These are single steps on an ideal face, and not rates of growth.", "celsius": [150, 250, 350], "pressures_Pa": {"precursor": 10, "inhibitor": 100, "co-reactant": 100}}, "surfaces": {"Cu(111)": {"is": "bare Cu(111)", "work_function_eV": {"r²SCAN+rVV10": 4.93}}, "SiO₂": {"is": "amorphous SiO₂ with 4.1 OH per nm²", "note": "This is one patch of 1.5 nm² of one glass, whose sites differ from each other and from other patches'. It has strained small rings, and hollows about 5 Å deep.", "slab's_band_edges_from_the_vacuum_eV": {"r²SCAN+rVV10": {"highest_filled": -8.15, "lowest_empty": -1.93}, "HSE06-D3(BJ)": {"highest_filled": -9.09, "lowest_empty": -1.75}}}}, "precursor_on_the_clean_surfaces": {"Cu(111)": {"cell": "0.88 nm², 64 atoms before the gas, 4×4 k-points and 510 eV", "whole_molecule": {"held_by": "2 bonds between its Hf and the face's Cu and 4 bonds between its Cl and the face's Cu", "shortest_distances_Å": {"its Hf to the face's Cu": 2.65, "its Cl to the face's Cu": 2.46}, "its_most_stretched_bond": "Hf–Cl, by 10%", "bader_charge_of_the_bound_molecule_e": -0.16, "binding_energy_eV": {"r²SCAN+rVV10": -1.17, "rev-vdW-DF2": -0.66, "optB88-vdW": -0.73, "spread": "0.51 eV (44%)"}, "vibrations": "calculated", "desorption": {"log10_prefactor_per_second_at_250_C": 17.7, "log10_rate_constant_per_second": {"r²SCAN+rVV10": [5.0, 7.5, 9.1], "rev-vdW-DF2": [11.0, 12.3, "at once"], "optB88-vdW": [10.2, 11.7, 12.6], "spread": [6.0, 4.8, null]}}}, "fastest_reaction_by_r²SCAN+rVV10_at_250_C": {"equation": "HfCpCl₃ → Hf(C₅H₅)Cl₂* + Cl*", "doubts": ["Some of these results are doubtful; see the notes after them."], "sort": "scission of its Hf–Cl bond", "lengths_at_its_top_Å": {"Hf–Cl, parting": 2.96}, "bader_charge_of_the_gas's_atoms_at_its_end_e": -0.2, "barrier_eV": {"r²SCAN+rVV10": 0.08, "rev-vdW-DF2": 0.09, "optB88-vdW": 0.09, "spread": "0.01 eV"}, "top_eV": {"r²SCAN+rVV10": -1.09, "rev-vdW-DF2": -0.57, "optB88-vdW": -0.64, "spread": "0.52 eV (48%)"}, "reaction_energy_eV": {"r²SCAN+rVV10": -1.33, "rev-vdW-DF2": -0.76, "optB88-vdW": -0.83, "spread": "0.57 eV (43%)"}, "vibrations": "calculated", "log10_prefactor_per_second_at_250_C": 12.6, "notes_on_the_results": {"doubts": ["By r²SCAN+rVV10 at 250 °C its product mostly falls back, so its rate rests on the assumed further step, and would be higher if that is quicker, as when its parts move apart on the metal or one of them desorbs."]}}, "log10_rate_of_the_fastest_reaction_per_site_per_second": {"r²SCAN+rVV10": [1.2, -1.6, -3.5], "rev-vdW-DF2": [-5.5, -7.1, -8.1], "optB88-vdW": [-4.8, -6.5, -7.6], "spread": [6.7, 5.5, 4.6]}, "other_reactions": [{"equation": "HfCpCl₃ → HfCl₃* + C₅H₅*", "r²SCAN+rVV10": {"top_eV": -0.15, "reaction_energy_eV": -1.06}, "notes_on_the_results": {"doubts": ["At 250 °C its product mostly falls back."]}}]}, "SiO₂": {"cell": "1.45 nm², 101 atoms before the gas, 1×1 k-points and 540 eV", "whole_molecule": {"held_by": "2 bonds between its Hf and the face's O and 3 hydrogen bonds between its Cl and the face's H", "shortest_distances_Å": {"its Hf to the face's O": 2.35, "its Cl to the face's H": 2.23}, "its_most_stretched_bond": "Hf–Cl, by 6%", "bader_charge_of_the_bound_molecule_e": -0.01, "binding_energy_eV": {"r²SCAN+rVV10": -1.14, "rev-vdW-DF2": -0.85, "optB88-vdW": -1.12, "HSE06-D3(BJ)": -1.18, "ωB97M-V": -1.29, "spread": "0.44 eV (39%)"}, "vibrations": "calculated", "desorption": {"log10_prefactor_per_second_at_250_C": 19.0, "log10_rate_constant_per_second": {"r²SCAN+rVV10": [6.9, 9.2, 10.8], "rev-vdW-DF2": [10.3, 12.0, "at once"], "optB88-vdW": [7.1, 9.4, 10.9], "HSE06-D3(BJ)": [6.4, 8.8, 10.5], "ωB97M-V": [5.1, 7.8, 9.6], "spread": [5.2, 4.2, null]}}}, "fastest_reaction_by_r²SCAN+rVV10_at_250_C": {"equation": "O–H* + HfCpCl₃ → O–Hf(C₅H₅)Cl₂* + HCl", "doubts": ["Some of these results are doubtful; see the notes after them."], "sort": "exchange of its Cl with the face's O–H", "lengths_at_its_top_Å": {"O–H, parting": 1.41, "H–Cl, forming": 1.41, "Hf–O, forming": 2.04}, "barrier_eV": {"r²SCAN+rVV10": 0.72, "rev-vdW-DF2": 0.53, "optB88-vdW": 0.58, "HSE06-D3(BJ)": 0.67, "ωB97M-V": 0.94, "spread": "0.41 eV (57%)"}, "top_eV": {"r²SCAN+rVV10": -0.41, "rev-vdW-DF2": -0.32, "optB88-vdW": -0.54, "HSE06-D3(BJ)": -0.5, "ωB97M-V": -0.35, "spread": "0.22 eV (54%)"}, "reaction_energy_with_the_by_product_in_the_gas_eV": {"r²SCAN+rVV10": -0.43, "rev-vdW-DF2": -0.41, "optB88-vdW": -0.58, "HSE06-D3(BJ)": -0.58, "ωB97M-V": -0.48, "spread": "0.17 eV (40%)"}, "desorption_barrier_of_the_by_product_eV": {"r²SCAN+rVV10": 0.35, "rev-vdW-DF2": 0.31, "optB88-vdW": 0.39, "HSE06-D3(BJ)": 0.37, "ωB97M-V": 0.34, "spread": "0.08 eV (23%)"}, "vibrations": "calculated", "log10_prefactor_per_second_at_250_C": 12.6, "notes_on_the_results": {"doubts": ["Another proposed path, which might be lower, came to nothing in DFT.", "A path with a saddle 0.38 eV lower was passed over, for its poorer product or its other stages."]}}, "log10_rate_of_the_fastest_reaction_per_site_per_second": {"r²SCAN+rVV10": [2.9, 1.9, 1.2], "rev-vdW-DF2": [1.9, 1.0, 0.5], "optB88-vdW": [4.0, 3.1, 2.3], "HSE06-D3(BJ)": [3.8, 2.7, 1.9], "ωB97M-V": [2.1, 1.3, 0.7], "spread": [2.1, 2.1, 1.8]}, "other_reactions": [{"equation": "O–H* + HfCpCl₃ → O–HfCl₃* + CpH", "r²SCAN+rVV10": {"top_eV": -0.02, "reaction_energy_with_the_by_product_in_the_gas_eV": -0.46}, "notes_on_the_results": {"doubts": ["A neighbouring proton served, and at the path's end its group hasn't got the reacting group's own in return."]}}]}}, "inhibitor_on_the_clean_surfaces": {"Cu(111)": {"cell": "0.88 nm², 64 atoms before the gas, 4×4 k-points and 510 eV", "whole_molecule": {"held_by": "no bond or hydrogen bond, going by distances", "shortest_distances_Å": {"its N to the face's Cu": 2.35}, "its_most_stretched_bond": "Si–N, by 3%", "bader_charge_of_the_bound_molecule_e": 0.01, "binding_energy_eV": {"r²SCAN+rVV10": -1.16, "rev-vdW-DF2": -0.77, "optB88-vdW": -0.94, "spread": "0.39 eV (34%)"}, "vibrations": "calculated", "desorption": {"log10_prefactor_per_second_at_250_C": 19.7, "log10_rate_constant_per_second": {"r²SCAN+rVV10": [6.9, 9.4, 11.0], "rev-vdW-DF2": [11.5, "at once", "at once"], "optB88-vdW": [9.5, 11.5, 12.8], "spread": [4.6, null, null]}}}, "fastest_reaction_by_r²SCAN+rVV10_at_250_C": {"equation": "SiMe₂(NMe₂)₂ → C₆H₁₇N₂Si* + H*, by C–H scission", "doubts": ["Some of these results are doubtful; see the notes after them."], "sort": "scission of one of its C–H bonds", "lengths_at_its_top_Å": {"C–H, parting": 1.96}, "bader_charge_of_the_gas's_atoms_at_its_end_e": -0.38, "barrier_eV": {"r²SCAN+rVV10": 1.09, "rev-vdW-DF2": 0.92, "optB88-vdW": 0.98, "spread": "0.17 eV (16%)"}, "top_eV": {"r²SCAN+rVV10": -0.06, "rev-vdW-DF2": 0.15, "optB88-vdW": 0.04, "spread": "0.21 eV"}, "reaction_energy_eV": {"r²SCAN+rVV10": -0.47, "rev-vdW-DF2": -0.07, "optB88-vdW": -0.18, "spread": "0.40 eV (85%)"}, "vibrations": "calculated", "log10_prefactor_per_second_at_250_C": 14.9, "notes_on_the_results": {"doubts": ["By r²SCAN+rVV10 at 250 °C its H could return within a second, so its rate holds only if that H is carried off.", "Its reaction energy is that of a lower form of the product, to which no way was calculated."]}}, "log10_rate_of_the_fastest_reaction_per_site_per_second": {"r²SCAN+rVV10": [1.8, 1.5, 1.3], "rev-vdW-DF2": [-0.7, -0.6, -0.5], "optB88-vdW": [0.6, 0.5, 0.4], "spread": [2.5, 2.1, 1.8]}, "other_reactions": [{"equation": "SiMe₂(NMe₂)₂ → SiMe₂(NMe₂)* + NMe₂*", "doubts": ["Some of these results are doubtful; see the notes after them."], "r²SCAN+rVV10": {"top_eV": 0.23, "reaction_energy_eV": -0.65}, "notes_on_the_results": {"doubts": ["At 250 °C its product mostly falls back.", "Another proposed path, which might be lower, came to nothing in DFT.", "On its path the molecule comes near its periodic image, so the values include that contact.", "Its reaction energy is that of a lower form of the product, to which no way was calculated."]}}]}, "SiO₂": {"cell": "1.45 nm², 101 atoms before the gas, 1×1 k-points and 540 eV", "whole_molecule": {"held_by": "2 hydrogen bonds between its N and the face's H", "shortest_distances_Å": {"its N to the face's H": 1.6}, "bader_charge_of_the_bound_molecule_e": 0.17, "binding_energy_eV": {"r²SCAN+rVV10": -1.3, "rev-vdW-DF2": -1.23, "optB88-vdW": -1.45, "HSE06-D3(BJ)": -1.28, "ωB97M-V": -1.21, "spread": "0.24 eV (18%)"}, "vibrations": "calculated", "desorption": {"log10_prefactor_per_second_at_250_C": 20.2, "log10_rate_constant_per_second": {"r²SCAN+rVV10": [5.7, 8.5, 10.3], "rev-vdW-DF2": [6.5, 9.1, 10.9], "optB88-vdW": [3.9, 7.0, 9.1], "HSE06-D3(BJ)": [5.9, 8.6, 10.4], "ωB97M-V": [6.7, 9.3, 11.0], "spread": [2.8, 2.3, 1.9]}}}, "fastest_reaction_by_r²SCAN+rVV10_at_250_C": {"equation": "O–H* + SiMe₂(NMe₂)₂ → O–SiMe₂(NMe₂)* + HNMe₂", "sort": "exchange of its NMe₂ with the face's O–H", "lengths_at_its_top_Å": {"O–H, parting": 1.95, "H–N, forming": 1.02, "Si–O, forming": 2.2}, "barrier_eV": {"r²SCAN+rVV10": 0.5, "rev-vdW-DF2": 0.55, "optB88-vdW": 0.45, "HSE06-D3(BJ)": 0.6, "ωB97M-V": 0.35, "spread": "0.25 eV (50%)"}, "top_eV": {"r²SCAN+rVV10": -0.8, "rev-vdW-DF2": -0.68, "optB88-vdW": -0.99, "HSE06-D3(BJ)": -0.69, "ωB97M-V": -0.86, "spread": "0.31 eV (39%)"}, "desorption_barrier_of_the_by_product_eV": {"r²SCAN+rVV10": 0.41, "rev-vdW-DF2": 0.37, "optB88-vdW": 0.54, "HSE06-D3(BJ)": 0.41, "ωB97M-V": 0.45, "spread": "0.17 eV (41%)"}, "vibrations": "calculated", "log10_prefactor_per_second_at_250_C": 11.3}, "log10_rate_of_the_fastest_reaction_per_site_per_second": {"r²SCAN+rVV10": [3.6, 2.3, 1.4], "rev-vdW-DF2": [2.3, 1.2, 0.4], "optB88-vdW": [4.6, 4.1, 2.9], "HSE06-D3(BJ)": [2.3, 1.2, 0.4], "ωB97M-V": [4.4, 2.9, 1.8], "spread": [2.3, 2.9, 2.5]}}}, "inhibitor_layers": {"Cu(111)": {"form": "a layer of SiC₆H₁₇N₂ from SiMe₂(NMe₂)₂, held by C–Cu bonds (SiMe₂(NMe₂)₂ → SiC₆H₁₇N₂* + ½ H₂)", "molecules_in_the_cell": 3, "molecules_per_nm2": 2.0, "height_Å": 6.1, "bonds_to_the_face": {"C–Cu": {"for_each_molecule": 1.7, "mean_Å": 2.16}, "N–Cu": {"for_each_molecule": 0.7, "mean_Å": 2.19}}, "share_of_the_face_hidden_from_above": 0.95, "widest_opening_from_above_Å": 1.1, "widest_opening_with_one_missing_Å": 5.5, "energy_of_adding_the_first_eV": {"r²SCAN+rVV10": -0.42, "rev-vdW-DF2": 0.03, "optB88-vdW": -0.05, "spread": "0.45 eV (107%)"}, "notes_on_the_results": {"doubts": ["By r²SCAN+rVV10 this form wouldn't be taken up in 100 s at 100 Pa and then stay for a second, between 100 and 300 °C, so the layer may not form.", "At 200 °C, with the inhibitor at 100 Pa and what it gives off at 0.1 Pa, this layer's free energy is about 1.4 eV a cell above that of the clean face, by r²SCAN+rVV10 and a lone molecule's thermal terms. So it would fill only with more of the inhibitor, or less of that gas."]}}, "SiO₂": {"form": "a layer of SiC₄H₁₂N from SiMe₂(NMe₂)₂, held by Si–O bonds, in place of some of the face's H (SiMe₂(NMe₂)₂ + H* → SiC₄H₁₂N* + C₂H₇N)", "molecules_in_the_cell": 3, "molecules_per_nm2": 2.1, "height_Å": 3.8, "bonds_to_the_face": {"Si–O": {"for_each_molecule": 1.0, "mean_Å": 1.68}}, "share_of_the_face_hidden_from_above": 0.74, "widest_opening_from_above_Å": 4.0, "widest_opening_with_one_missing_Å": 6.1, "face's_protons_left_in_the_cell": {"O–H": 3}, "energy_of_adding_the_first_eV": {"r²SCAN+rVV10": -1.47, "rev-vdW-DF2": -1.4, "optB88-vdW": -1.56, "HSE06-D3(BJ)": -1.49, "ωB97M-V": -1.41, "spread": "0.16 eV (11%)"}, "loss_by_heat": {"equation": "C₄H₁₂NOSi* + H* → C₄H₁₃NOSi", "doubts": ["Some of these results are doubtful; see the notes after them."], "top_eV": {"r²SCAN+rVV10": 2.06, "rev-vdW-DF2": 1.89, "optB88-vdW": 1.96, "HSE06-D3(BJ)": 2.03, "ωB97M-V": 2.03, "spread": "0.17 eV (8%)"}, "reaction_energy_with_the_by_product_in_the_gas_eV": {"r²SCAN+rVV10": 2.52, "rev-vdW-DF2": 2.26, "optB88-vdW": 2.59, "HSE06-D3(BJ)": 2.54, "ωB97M-V": 2.56, "spread": "0.33 eV (13%)"}, "vibrations": "calculated", "log10_rate_per_molecule_per_second": {"r²SCAN+rVV10": [-11.2, -6.6, -3.4], "rev-vdW-DF2": [-9.2, -4.9, -2.0], "optB88-vdW": [-10.5, -5.7, -2.6], "HSE06-D3(BJ)": [-10.9, -6.3, -3.2], "ωB97M-V": [-10.9, -6.3, -3.2], "spread": [2.0, 1.7, 1.4]}, "notes_on_the_results": {"doubts": ["Another proposed path, which might be lower, came to nothing in DFT.", "A path with a saddle 0.22 eV lower was passed over, for its poorer product or its other stages.", "The layer is crowded, in that its weakest molecule gains 0.5 eV less than a lone one in r²SCAN+rVV10. Any one molecule's loss can relieve that, so a fast loss may only thin the layer."]}}, "loss_by_H₂O": {"equation": "C₄H₁₂NSi* + H₂O → C₄H₁₃NOSi + H*", "doubts": ["Some of these results are doubtful; see the notes after them."], "top_eV": {"r²SCAN+rVV10": 0.93, "rev-vdW-DF2": 0.92, "optB88-vdW": 0.92, "HSE06-D3(BJ)": 1.05, "ωB97M-V": 1.04, "spread": "0.13 eV (14%)"}, "reaction_energy_with_the_by_product_in_the_gas_eV": {"r²SCAN+rVV10": 0.35, "rev-vdW-DF2": 0.25, "optB88-vdW": 0.52, "HSE06-D3(BJ)": 0.47, "ωB97M-V": 0.52, "spread": "0.27 eV (77%)"}, "vibrations": "calculated", "log10_rate_per_molecule_per_second": {"r²SCAN+rVV10": [-10.5, -8.3, -6.8], "rev-vdW-DF2": [-10.3, -8.2, -6.7], "optB88-vdW": [-10.3, -8.2, -6.7], "HSE06-D3(BJ)": [-11.8, -9.4, -7.7], "ωB97M-V": [-11.7, -9.3, -7.7], "spread": [1.5, 1.2, 1.0]}, "notes_on_the_results": {"doubts": ["The layer is crowded, in that its weakest molecule gains 0.5 eV less than a lone one in r²SCAN+rVV10. Any one molecule's loss can relieve that, so a fast loss may only thin the layer."]}}}}, "precursor_on_a_full_layer": {"Cu(111)": "It wasn't calculated, since this layer isn't shown to stay at any of these temperatures, by any of the methods.", "SiO₂": {"cell": "1.45 nm², with 152 atoms in the slab and its layer, 1×1 k-points and a cutoff of 540 eV", "whole_molecule": {"held_by": "no bond or hydrogen bond, going by distances", "shortest_distances_Å": {"its H to the face's O": 2.43}, "height_of_its_Hf_above_the_undisturbed_layer's_highest_heavy_atom_Å": 1.5, "bader_charge_of_the_bound_molecule_e": -0.01, "binding_energy_eV": {"r²SCAN+rVV10": -0.77, "rev-vdW-DF2": -0.71, "optB88-vdW": -1.0, "HSE06-D3(BJ)": -0.86, "ωB97M-V": -0.87, "spread": "0.29 eV (38%)"}, "vibrations": "estimated", "desorption": {"log10_prefactor_per_second_at_250_C": 17.8, "log10_rate_constant_per_second": {"r²SCAN+rVV10": [10.0, 11.5, 12.5], "rev-vdW-DF2": [10.6, 12.0, 12.9], "optB88-vdW": [7.2, 9.2, 10.6], "HSE06-D3(BJ)": [8.8, 10.5, 11.7], "ωB97M-V": [8.7, 10.5, 11.6], "spread": [3.4, 2.8, 2.3]}}}, "fastest_reaction_by_r²SCAN+rVV10_at_250_C": {"equation": "O–H* + HfCpCl₃ → O–Hf(C₅H₅)Cl₂* + HCl", "sort": "exchange of its Cl with the face's O–H", "lengths_at_its_top_Å": {"O–H, parting": 1.34, "H–Cl, forming": 1.46, "Hf–O, forming": 2.09}, "barrier_eV": {"r²SCAN+rVV10": 1.04, "rev-vdW-DF2": 1.19, "optB88-vdW": 1.18, "HSE06-D3(BJ)": 1.2, "ωB97M-V": 1.01, "spread": "0.19 eV (18%)"}, "top_eV": {"r²SCAN+rVV10": 0.28, "rev-vdW-DF2": 0.47, "optB88-vdW": 0.18, "HSE06-D3(BJ)": 0.33, "ωB97M-V": 0.14, "spread": "0.33 eV (118%)"}, "desorption_barrier_of_the_by_product_eV": {"r²SCAN+rVV10": 0.19, "rev-vdW-DF2": 0.08, "optB88-vdW": 0.14, "HSE06-D3(BJ)": 0.07, "ωB97M-V": 0.14, "spread": "0.12 eV (63%)"}, "vibrations": "calculated and estimated", "log10_prefactor_per_second_at_250_C": 11.2}, "log10_rate_of_the_fastest_reaction_per_site_per_second": {"r²SCAN+rVV10": [-5.8, -5.2, -4.8], "rev-vdW-DF2": [-8.1, -7.1, -6.4], "optB88-vdW": [-4.6, -4.3, -4.0], "HSE06-D3(BJ)": [-6.4, -5.7, -5.2], "ωB97M-V": [-4.1, -3.9, -3.7], "spread": [4.0, 3.2, 2.7]}, "other_reactions": [{"equation": "O–H* + HfCpCl₃ → O–HfCl₃* + CpH", "doubts": ["Some of these results are doubtful; see the notes after them."], "r²SCAN+rVV10": {"top_eV": 1.27}, "notes_on_the_results": {"doubts": ["Its saddle wasn't followed down to the reactants and the products."]}}, {"equation": "O–[C₄H₁₂NSi]* + HfCpCl₃ → O–Hf(C₅H₅)Cl₂* + [C₄H₁₂NSi]Cl, where the inhibitor's group is in square brackets", "r²SCAN+rVV10": {"top_eV": 1.55}}]}}, "precursor_on_a_layer_with_one_molecule_missing": {"Cu(111)": "It wasn't calculated, since this layer isn't shown to stay at any of these temperatures, by any of the methods.", "SiO₂": {"cell": "1.45 nm², with 135 atoms in the slab and its layer, 1×1 k-points and a cutoff of 540 eV", "whole_molecule": {"held_by": "no bond or hydrogen bond, going by distances", "shortest_distances_Å": {"its H to the face's O": 2.3}, "height_of_its_Hf_above_the_undisturbed_layer's_highest_heavy_atom_Å": 0.2, "bader_charge_of_the_bound_molecule_e": 0.01, "binding_energy_eV": {"r²SCAN+rVV10": -0.71, "rev-vdW-DF2": -0.67, "optB88-vdW": -0.94, "HSE06-D3(BJ)": -0.85, "ωB97M-V": -0.81, "spread": "0.27 eV (38%)"}, "vibrations": "estimated", "desorption": {"log10_prefactor_per_second_at_250_C": 17.8, "log10_rate_constant_per_second": {"r²SCAN+rVV10": [10.6, 12.0, 12.9], "rev-vdW-DF2": [11.2, 12.4, "at once"], "optB88-vdW": [7.8, 9.8, 11.0], "HSE06-D3(BJ)": [9.0, 10.7, 11.8], "ωB97M-V": [9.5, 11.1, 12.1], "spread": [3.4, 2.6, null]}}}, "fastest_reaction_by_r²SCAN+rVV10_at_250_C": {"equation": "O–H* + HfCpCl₃ → O–Hf(C₅H₅)Cl₂* + HCl", "sort": "exchange of its Cl with the face's O–H", "lengths_at_its_top_Å": {"O–H, parting": 1.53, "H–Cl, forming": 1.36, "Hf–O, forming": 2.05}, "barrier_eV": {"r²SCAN+rVV10": 0.7, "rev-vdW-DF2": 0.75, "optB88-vdW": 0.66, "HSE06-D3(BJ)": 0.69, "ωB97M-V": 0.63, "spread": "0.12 eV (17%)"}, "top_eV": {"r²SCAN+rVV10": -0.01, "rev-vdW-DF2": 0.08, "optB88-vdW": -0.28, "HSE06-D3(BJ)": -0.16, "ωB97M-V": -0.17, "spread": "0.36 eV"}, "reaction_energy_with_the_by_product_in_the_gas_eV": {"r²SCAN+rVV10": -0.05, "rev-vdW-DF2": -0.03, "optB88-vdW": -0.33, "HSE06-D3(BJ)": -0.26, "ωB97M-V": -0.29, "spread": "0.30 eV"}, "desorption_barrier_of_the_by_product_eV": {"r²SCAN+rVV10": 0.3, "rev-vdW-DF2": 0.3, "optB88-vdW": 0.37, "HSE06-D3(BJ)": 0.33, "ωB97M-V": 0.3, "spread": "0.07 eV (23%)"}, "vibrations": "calculated and estimated", "log10_prefactor_per_second_at_250_C": 12.6, "notes_on_the_results": {"doubts": ["The search met a form of the layer that lies 0.30 eV below the one that it was given, and its energies count from that."]}}, "log10_rate_of_the_fastest_reaction_per_site_per_second": {"r²SCAN+rVV10": [-1.1, -1.2, -1.2], "rev-vdW-DF2": [-2.3, -2.1, -2.0], "optB88-vdW": [2.0, 1.4, 1.0], "HSE06-D3(BJ)": [0.6, 0.2, 0.0], "ωB97M-V": [0.7, 0.3, 0.1], "spread": [4.3, 3.5, 3.0]}, "other_reactions": [{"equation": "O–H* + HfCpCl₃ → O–HfCl₃* + CpH", "r²SCAN+rVV10": {"top_eV": 0.84, "reaction_energy_with_the_by_product_in_the_gas_eV": 0.12}, "notes_on_the_results": {"doubts": ["The search met a form of the layer that lies 0.30 eV below the one that it was given, and its energies count from that."]}}, {"equation": "O–[C₄H₁₂NSi]* + HfCpCl₃ → O–Hf(C₅H₅)Cl₂* + [C₄H₁₂NSi]Cl, where the inhibitor's group is in square brackets", "r²SCAN+rVV10": {"top_eV": 1.06, "reaction_energy_with_the_by_product_in_the_gas_eV": 0.33}, "notes_on_the_results": {"doubts": ["The search met a form of the layer that lies 0.30 eV below the one that it was given, and its energies count from that."]}}], "notes_on_the_results": {"doubts": ["The search met a form of the layer that lies 0.30 eV below the one that it was given, and its energies count from that."]}}}, "comparison": {"about": "These are calculated steps on ideal slabs, and no forecast of whether or where a film grows, even where the methods agree. A rule that we built on such steps called 22 of 50 published cases of selective deposition rightly (44%), where always saying “no selectivity” gets 25. What follows comes from the same states as the rates above. The precursor's uptake is how often an empty site gains it for at least a second. Where the bound molecule stays that long, every collision is assumed to count, less any that a calculated saddle before that state turns back. Otherwise it's the collisions times the chance of its likeliest reaction that leaves its central atom there. It has a range where a product can fall back or carry that atom off, or where the whole molecule, if it ignored its neighbours, would fill most sites but leaves within a second, as the further step that uses that state up takes a second or no time. Where r²SCAN+rVV10 has a by-product leave within that second, its calculated exit is the further step, and gives no range. By our own criterion the inhibitor stays where a lone molecule takes the layer's form within 100 s at 100 Pa, and then can't return to the gas within a second. A form that loses an H to a metal, or an acidic one to a bare metallic nitride's N or a metal's adsorbed O (whose hop to the metal is assumed), stays instead unless it's over 0.2 eV uphill in free energy, with that H adsorbed or gone as H₂ at 0.1 Pa, and always where we lack the H's energy. The layer is then taken to be complete, unless heat removes one of its molecules, or takes one over the top of a scission on a metal (other than a β hydrogen's), within a second, which may only thin it, and the precursor then has no rate. Nor has it where a form that wouldn't last crosses such a top, or loses one of two fragments other than H, sooner than it returns to the gas. Otherwise, where no form stays the surface is taken to be clean, though a few molecules may still break there, and where only another form does, whose layer wasn't calculated, the precursor has no rate. A layer is full by our own cut-off on what a further molecule gains, and a missing molecule's site is as it was before the inhibitor came. Further bonds, cross-links and reactions of a molecule's leftover ligands are left out, and only a few sorts of loss were searched. A form that has given off a by-product is assumed not to return, though on a hydroxylated oxide it might, by taking a neighbouring OH's proton.", "the_inhibitor's_fate": {"Cu(111)": {"r²SCAN+rVV10": ["has no known fate (its layer's energies and a lone molecule's disagree)", "doesn't stay", "doesn't stay"], "rev-vdW-DF2": ["doesn't stay", "doesn't stay", "doesn't stay"], "optB88-vdW": ["doesn't stay", "doesn't stay", "doesn't stay"]}, "SiO₂": {"r²SCAN+rVV10": ["stays", "stays", "stays"], "rev-vdW-DF2": ["stays", "stays", "stays"], "optB88-vdW": ["stays", "stays", "stays"], "HSE06-D3(BJ)": ["stays", "stays", "stays"], "ωB97M-V": ["stays", "stays", "stays"]}}, "log10_of_the_precursor's_uptake_on_Cu(111)_over_that_on_SiO₂": {"without the inhibitor": {"r²SCAN+rVV10": ["-1.7 to 1.2", "-3.5 to 2.2", "-4.8 to 2.8"], "rev-vdW-DF2": ["-7.4 to 2.1", "-8.1 to 2.4", "-8.6 to 2.3"], "optB88-vdW": ["-8.7 to 0.1", "-9.6 to 0.7", "-9.9 to 1.0"], "spread": [7.0, 6.1, 5.1]}}, "at_250_C": {"the inhibitor": "By r²SCAN+rVV10, on Cu(111) the inhibitor doesn't stay, and on SiO₂ it stays. On SiO₂ one more molecule would still lower the free energy, by up to 0.5 eV, so a real layer may be denser, and may block better. On SiO₂ each of its molecules keeps a reactive group on its Si, whose further reactions are left out.", "without the inhibitor": "By r²SCAN+rVV10, on Cu(111) the precursor is taken up by reacting (HfCpCl₃ → Hf(C₅H₅)Cl₂* + Cl*), at about 10^-2 s⁻¹, or at about 10^4 s⁻¹ if that product, which can fall back, is used up at once. On SiO₂ the precursor is taken up by reacting (O–H* + HfCpCl₃ → O–Hf(C₅H₅)Cl₂* + HCl), at about 10^2 s⁻¹. On SiO₂ that reaction may have an easier way than the one that is given, so the rate may be too low. Its calculated uptake is left undecided between the two by all 3 methods."}}, "run_times": {"about": "Measured hours of all the calculations that this pair draws on, most of which other records share. A card is a GPU.", "programs": ["dft", "dft", "PET-MAD-S 1.6.0", "simple-dftd3 1.7"], "r²SCAN+rVV10": {"core_hours": 1031.27, "card_hours": 0.05}, "rev-vdW-DF2": {"core_hours": 65.04}, "optB88-vdW": {"core_hours": 68.56}, "HSE06-D3(BJ)": {"core_hours": 73.34, "card_hours": 0.07}, "ωB97M-V": {"core_hours": 197.57, "card_hours": 0.14}, "searches, and other runs": {"core_hours": 523.83, "card_hours": 0.2}}}